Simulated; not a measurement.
{"formula": "Sr2CeSnO6", "space_group": "P2_1/c", "property": "Bader charges", "method": {"name": "r²SCAN, with Bader's analysis of the density", "program": "our DFT code", "known_error": "In our tests on over 100 crystals, our DFT code's and VASP's mean charges of an element differed by 0.01 e in the median, and by about 0.3 e at most, in perchlorates, where our DFT code's match a calculation with all the electrons."}, "notes": ["A Bader charge is not an oxidation state: in a salt it's usually smaller, and in an alloy it also counts how the atoms share the space.", "Our own script averages the atoms' charges, and gives any maximum of the density on a bond between two like atoms of a non-metal or metalloid to those atoms.", "The values leave out spin–orbit coupling.", "The remaining notes are on the crystal's structure and ground state.", "The gap in r²SCAN is typically 20 to 30% too narrow, by our tests."], "caution": "The crystal's structure or ground state is in some doubt; see the notes after the results.", "values": {"mean_charges_e": {"Sr": 1.62, "Ce": 2.32, "Sn": 2.53, "O": -1.35}, "mean_basin_volumes_Å3": {"Sr": 16.8, "Ce": 15.2, "Sn": 10.0, "O": 14.6}}, "structure": {"cell": {"a": 5.875, "b": 5.969, "c": 10.192, "beta": 124.92}, "sites": [["Sr", "4e", 0.2609, 0.0404, 0.7507], ["Ce", "2a", 0, 0, 0], ["Sn", "2d", 0.5, 0, 0.5], ["O", "4e", 0.1737, 0.0275, 0.2601], ["O", "4e", 0.2634, 0.7005, 0.0451], ["O", "4e", 0.3493, 0.2177, 0.0467]], "relaxed_in": "r²SCAN", "starting_structure": "a calculated one from the Alexandria database"}, "ground_state": {"method": "r²SCAN", "program": "our DFT code", "energy_above_hull_meV_per_atom": 6, "magnetic_order": "none"}, "notes_on_the_results": {"notes": ["The remaining notes are on the crystal's structure and ground state.", "Learned potentials relaxed some other structures of this formula and put them higher, and DFT didn't calculate them, so one may still be lower."]}, "run_times": {"this_property": ["Our DFT code, r²SCAN single point with Bader charges (20 atoms, 140 k-points): 19 s on 16 vCPUs (Intel Xeon)."]}}